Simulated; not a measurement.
{"material": "amorphous Zr₄₂Hf₂₆Si₁₉La₁₃ oxide", "family": "amorphous high-κ oxides", "design": {"base": "Zr", "second": "La", "second_percent": 13, "third": "Hf", "third_percent": 26, "fourth": "Si", "fourth_percent": 19, "nitrogen": 0}, "nominal_atomic_percent": {"Hf": 8.86, "La": 4.43, "O": 65.93, "Si": 6.47, "Zr": 14.31}, "method": "One cell of this glass, which learned potentials quenched from the melt and DFT then relaxed. One cell's values scatter about the glass's. Springs kept the hot anions from pairing. So fast a quench leaves more disorder than a real glass has, and the composition may really crystallise or unmix. VASP then calculated the cells in r²SCAN+rVV10 at one k-point, without spin. A cell counts as relaxed if no force is over 0.15 eV/Å. A learned potential proposes how the ions follow a strain or a field, and directions in which it slides are pinned. That can leave one cell's modulus a fifth too high. The moduli are Voigt's averages, an upper bound. Neighbours are counted within 1.32 times the cation's usual distance to its three nearest anions, and their means are over the cations. The mean bond length averages each kind of bond's median. The formation energy is from the elements' crystals and molecules, whose runs had their own cutoff and k-meshes, with no correction. The electrons' responses are plain r²SCAN's. The spectrum is of independent electrons on a finer mesh, with the empty bands raised by HSE06's shift. Tauc's line is fitted where α is 30,000 to 200,000 per cm, and no gap is given where it ends well below the cells' lowest transitions. The index is at 633 nm, from ε∞ in a finite field, with that spectrum's dispersion.", "check_against_measurements": {"summary": "Against measurements on dense films and bulk glasses of oxides and oxynitrides, this method's mean error, and its root-mean-square error in a change, were: density 1% low and 5% (45 cases); Young's modulus 18% low and 21% (29 cases); index 1% high and 3% (34 cases); dielectric constant κ 3% low and 37% (76 cases); Tauc gap 13% low and 23% (31 cases, and 1 with no value). Over amorphous materials of all sorts, they were 1% high and 2% for 50 bond lengths, and 1% high and 13% for 53 coordination numbers. No formation energy or thermal conductivity was compared.", "properties": {"density": {"bar": "met", "least_change_taken_as_resolved": "12%"}, "Young's modulus": {"bar": "missed, with an error in a change of 21% (23% among films), against a bar of 11% and 64% for predicting no change", "least_change_taken_as_resolved": "26%"}, "refractive index": {"bar": "missed, with an error in a change of 4.1% among films, against a bar of 3.5% and 19% for predicting no change", "least_change_taken_as_resolved": "7%"}, "dielectric constant κ": {"bar": "missed, with an error in a change of 37% (45% among films), against a bar of 15% and 90% for predicting no change", "least_change_taken_as_resolved": "57%"}, "Tauc gap": {"bar": "missed, with an error in a change of 23%, against a bar of 9% and 39% for predicting no change", "least_change_taken_as_resolved": "26%"}, "mean bond length": {"bar": "missed, with an error in a change of 2.7% among films, against a bar of 2% and 22% for predicting no change", "least_change_taken_as_resolved": "4%"}, "mean coordination number": {"bar": "missed, with an error in a change of 13% (15% among films), against a bar of 10% and 69% for predicting no change", "least_change_taken_as_resolved": "17%"}}}, "known_limit": "In the comparison with measurements, five of nine films with much La or Zr had a calculated κ of 1.6 to 1.8 times the measured one, though two of LaLuO₃ had a third too little. So a rise in κ that comes from adding either may not be real.", "atoms_in_the_cell": {"Hf": 9, "La": 4, "O": 66, "Si": 6, "Zr": 15}, "density_g_per_cm3": 5.909, "youngs_modulus_gpa": 94.523, "mean_coordination": 5.765, "mean_bond_length_angstrom": 2.105, "formation_energy_ev_per_atom": -3.539, "static_dielectric_constant": 17.317, "refractive_index": 2.006, "tauc_gap_ev": 5.405, "bulk_modulus_gpa": 97.063, "shear_modulus_gpa": 35.331, "electronic_dielectric_constant": 3.907, "hse06_gap_between_levels_at_gamma_ev": 5.41, "failures": [], "structure_from_the_learned_potential": {"cubic_cell_side_angstrom": 11.015, "positions_angstrom": {"Hf": [[8.297, 4.63, 1.782], [6.861, 10.178, 4.449], [9.596, 0.468, 2.368], [6.092, 7.937, 2.1], [3.856, 8.873, 4.242], [6.783, 8.195, 9.778], [4.352, 10.233, 7.26], [3.081, 5.424, 4.78], [2.051, 2.104, 6.425]], "La": [[0.736, 3.32, 2.892], [2.021, 7.262, 1.683], [9.159, 8.488, 7.154], [10.304, 4.978, 7.023]], "O": [[5.853, 5.297, 5.715], [10.887, 9.705, 8.762], [8.566, 7.538, 10.758], [6.076, 4.15, 1.481], [8.819, 1.673, 8.38], [7.721, 10.864, 2.76], [8.442, 2.544, 5.841], [3.684, 7.182, 5.472], [1.833, 5.341, 9.402], [1.597, 3.36, 0.4], [4.218, 3.005, 10.876], [5.733, 3.175, 3.769], [5.948, 2.878, 7.296], [7.397, 6.328, 2.456], [4.963, 9.05, 8.953], [5.587, 1.341, 1.922], [7.825, 2.515, 1.855], [8.193, 10.374, 6.035], [5.852, 6.922, 0.254], [3.815, 1.045, 6.325], [5.318, 9.463, 5.728], [3.135, 2.516, 2.293], [10.542, 3.993, 4.89], [0.06, 1.458, 1.296], [4.411, 7.289, 2.917], [3.048, 7.543, 10.505], [10.32, 4.016, 9.549], [0.067, 7.489, 0.246], [2.515, 0.61, 0.421], [1.478, 5.792, 5.869], [0.945, 0.416, 7.006], [4.383, 5.798, 8.968], [0.137, 8.932, 5.975], [6.924, 7.009, 8.172], [1.871, 8.402, 3.929], [8.092, 4.496, 7.888], [2.556, 10.38, 8.758], [6.441, 9.318, 0.568], [1.245, 1.525, 4.702], [2.033, 5.325, 3.173], [0.707, 1.06, 9.656], [6.979, 1.773, 10.28], [8.773, 6.525, 5.785], [8.224, 4.347, 3.897], [3.284, 3.548, 5.502], [7.025, 8.145, 4.058], [9.684, 2.093, 3.524], [8.184, 9.463, 9.139], [2.43, 7.523, 8.039], [8.935, 10.75, 0.496], [10.209, 4.931, 1.517], [6.105, 3.961, 9.455], [3.072, 2.449, 8.522], [10.154, 6.769, 8.573], [5.821, 0.447, 8.007], [4.921, 0.24, 10.653], [3.406, 9.387, 1.344], [2.776, 9.592, 6.035], [5.299, 9.828, 3.038], [10.668, 10.319, 3.448], [8.169, 4.894, 10.819], [0.799, 3.255, 7.43], [6.302, 0.952, 5.196], [2.915, 10.774, 3.7], [3.468, 5.056, 0.995], [0.508, 10.053, 0.394]], "Si": [[2.919, 6.55, 9.207], [3.113, 3.444, 0.961], [0.977, 10.852, 8.507], [9.179, 3.187, 4.601], [0.915, 0.579, 0.248], [6.262, 2.763, 2.322]], "Zr": [[5.113, 2.511, 5.544], [9.993, 6.002, 10.459], [7.612, 1.064, 6.979], [1.397, 3.378, 9.362], [3.751, 0.343, 2.038], [1.093, 10.454, 4.797], [7.335, 6.156, 4.584], [9.879, 9.157, 10.516], [6.895, 0.277, 0.62], [1.751, 7.762, 6.219], [5.192, 5.078, 10.929], [8.296, 3.267, 9.454], [6.214, 5.206, 7.726], [3.607, 9.65, 10.394], [5.092, 2.024, 9.258]]}}, "structure_relaxed_by_dft": {"cubic_cell_side_angstrom": 11.014, "positions_angstrom": {"Hf": [[8.299, 4.649, 1.779], [6.863, 10.182, 4.446], [9.593, 0.474, 2.368], [6.072, 7.945, 2.093], [3.861, 8.884, 4.251], [6.783, 8.185, 9.781], [4.34, 10.227, 7.261], [3.145, 5.439, 4.78], [2.061, 2.119, 6.413]], "La": [[0.75, 3.328, 2.895], [1.997, 7.264, 1.707], [9.151, 8.488, 7.137], [10.298, 4.965, 7.018]], "O": [[5.784, 5.265, 5.705], [10.885, 9.715, 8.746], [8.565, 7.539, 10.765], [6.094, 4.152, 1.48], [8.821, 1.684, 8.368], [7.718, 10.867, 2.75], [8.414, 2.56, 5.834], [3.687, 7.208, 5.495], [1.822, 5.343, 9.414], [1.606, 3.346, 0.406], [4.234, 2.999, 10.889], [5.743, 3.177, 3.761], [5.961, 2.862, 7.303], [7.39, 6.342, 2.444], [4.968, 9.045, 8.959], [5.6, 1.343, 1.909], [7.845, 2.515, 1.837], [8.185, 10.378, 6.021], [5.842, 6.927, 0.256], [3.819, 1.051, 6.324], [5.31, 9.476, 5.716], [3.142, 2.503, 2.303], [10.528, 4.009, 4.885], [0.066, 1.444, 1.295], [4.413, 7.271, 2.953], [3.042, 7.54, 10.518], [10.316, 4.011, 9.553], [0.07, 7.481, 0.245], [2.53, 0.59, 0.436], [1.517, 5.786, 5.871], [0.966, 0.428, 7.0], [4.37, 5.793, 8.974], [0.131, 8.932, 5.981], [6.907, 6.991, 8.182], [1.868, 8.406, 3.941], [8.081, 4.499, 7.889], [2.565, 10.379, 8.757], [6.441, 9.317, 0.561], [1.242, 1.538, 4.695], [2.057, 5.321, 3.193], [0.725, 1.063, 9.654], [6.986, 1.77, 10.269], [8.725, 6.511, 5.785], [8.21, 4.353, 3.883], [3.282, 3.554, 5.506], [7.0, 8.145, 4.053], [9.681, 2.097, 3.525], [8.181, 9.45, 9.126], [2.426, 7.537, 8.05], [8.946, 10.737, 0.495], [10.218, 4.937, 1.513], [6.1, 3.958, 9.456], [3.075, 2.443, 8.534], [10.145, 6.782, 8.564], [5.82, 0.432, 8.001], [4.923, 0.242, 10.647], [3.43, 9.365, 1.358], [2.768, 9.598, 6.037], [5.298, 9.837, 3.03], [10.662, 10.325, 3.453], [8.163, 4.904, 10.816], [0.81, 3.268, 7.431], [6.283, 0.947, 5.186], [2.919, 10.773, 3.707], [3.474, 5.05, 0.999], [0.529, 10.037, 0.366]], "Si": [[2.909, 6.553, 9.214], [3.122, 3.433, 0.968], [0.989, 10.852, 8.498], [9.164, 3.194, 4.594], [0.93, 0.573, 0.246], [6.278, 2.76, 2.317]], "Zr": [[5.118, 2.529, 5.541], [9.99, 6.001, 10.456], [7.595, 1.067, 6.98], [1.388, 3.374, 9.364], [3.771, 0.334, 2.053], [1.091, 10.459, 4.808], [7.294, 6.153, 4.57], [9.889, 9.149, 10.498], [6.908, 0.277, 0.606], [1.75, 7.754, 6.22], [5.193, 5.081, 10.933], [8.291, 3.269, 9.455], [6.193, 5.195, 7.724], [3.611, 9.64, 10.402], [5.082, 2.012, 9.258]]}}, "run_times": ["melt and quench on the learned potential PET-MAD-S 1.6 (with VASP's single points, to correct its pressure), 6 runs (100 to 103 atoms): 7,003 to 9,142 s each on 4 vCPUs (AMD EPYC).", "r²SCAN+rVV10 relaxation in VASP, 6 runs (100 to 103 atoms): 448 to 2,792 s each on 16 vCPUs (AMD EPYC, Intel Xeon).", "r²SCAN response to a field in VASP, 4 runs (100 to 103 atoms): 1,283 to 2,104 s each on 16 vCPUs (AMD EPYC, Intel Xeon).", "r²SCAN+rVV10 force constants in VASP, 4 runs (100 to 103 atoms): 754 to 2,644 s each on 16 vCPUs (AMD EPYC).", "r²SCAN+rVV10 elastic constants in VASP, with no result: 1,578 s on 16 vCPUs (Intel Xeon).", "HSE06 levels in VASP, 4 runs (100 to 103 atoms): 241 to 518 s each on 16 vCPUs (AMD EPYC, Intel Xeon).", "r²SCAN optical spectrum in VASP, 4 runs (100 to 103 atoms): 737 to 1,123 s each on 16 vCPUs (AMD EPYC, Intel Xeon).", "r²SCAN+rVV10 elastic constants in VASP, 5 runs (100 to 103 atoms): 830 to 1,688 s each on 16 vCPUs (AMD EPYC, Intel Xeon)."]}